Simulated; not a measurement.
{"formula": "GeS", "space_group": "Pnma", "property": "the electronic permittivity and Born charges in a chosen functional, on the same structure", "method": {"name": "the electrons' response, starting from the crystal as relaxed in r²SCAN+rVV10", "program": "our DFT code", "settings": {"functional": "pbesol"}, "run_in": "PBEsol", "as_run": ["Our DFT code calculated the response to a field by perturbation theory in PBEsol, on the structure from r²SCAN+rVV10."], "by_quantity": ["birefringence: PBEsol, on the structure from r²SCAN+rVV10, of the electrons alone, at long wavelengths; in size", "electronic permittivity: PBEsol, on the structure from r²SCAN+rVV10", "refractive index: PBEsol, on the structure from r²SCAN+rVV10, of the electrons alone, at long wavelengths"], "in_general": "Perturbation theory in the chosen functional, with no U, gives the electrons' response to a uniform field, with local fields and exchange and correlation. The structure and magnetic order stay the ground state's, so a difference between functionals is the electrons' alone. Against about 20 crystals' measurements, the mean permittivity in PBEsol was typically 10% high, in r²SCAN 4% high and in HSE06 2% off, more at narrow gaps. Our DFT code, or in a repeat VASP, gives the permittivity and the Born charges, and our own scripts impose the crystal's symmetry and the charges' sum rule, and take square roots for the indices."}, "notes": ["Our DFT code calculated the response to a field by perturbation theory in PBEsol, on the structure from r²SCAN+rVV10."], "values": {"electronic_permittivity_in_PBEsol": 12.36, "refractive_index_in_PBEsol": 3.515, "birefringence_in_PBEsol": 0.102}, "structure": {"cell": {"a": 10.574, "b": 3.604, "c": 4.424}, "sites": [["Ge", "4c", 0.1244, 0.25, 0.1302], ["S", "4c", 0.3476, 0.25, 0.9902]], "relaxed_in": "r²SCAN+rVV10", "starting_structure": "a measured one from the Crystallography Open Database"}, "notes_on_the_results": {"notes": ["Electronic permittivity ε∞, with the ions held: 12.61 along a, 12.57 along b and 11.89 along c, with a mean of 12.36. Well below the gap and above the vibrations, the mean gives a refractive index of 3.515, and the birefringence is 0.102. Light that passes straight through the layers has indices of 3.448 and 3.546, which differ by 0.098.", "Born charges in e, as means over directions: Ge +2.71 (principal values +2.26, +2.93 and +2.93), S −2.71 (principal values −3.51, −2.93 and −1.69)."]}, "run_times": {"this_calculation": ["Our DFT code, PBEsol single point (8 atoms, 120 k-points): 3 s on 4 vCPUs (Intel Xeon).", "Our DFT code, PBEsol DFPT permittivity and Born charges with their ground state (8 atoms, 120 k-points, 288-point k-mesh for the field's response in a reduced basis): 2.3 min on 16 vCPUs (Intel Xeon).", "Together these used 37 vCPU-minutes."]}}